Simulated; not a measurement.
{"formula": "Ag2NiCr3Se8", "space_group": "R-3m", "property": "orbital make-up of the electronic states", "method": {"name": "r²SCAN, with Löwdin's projections of the states", "program": "our DFT code", "known_error": "In our tests on 61 crystals, our DFT code and VASP agreed within 0.05 eV on a centre and 1 point on a share nine times in ten, but another choice of orbitals often changes a share by 10 to 60% of itself, and typically moves a centre by 0.1 eV, or by 0.3 for an early metal's d and 0.7 for a metal's p."}, "notes": ["Our DFT code projects the states on free atoms' orbitals, made orthogonal by Löwdin's method, and our own script averages over energy, so counts and shares are approximate.", "A shell's centre is the mean energy of the middle 80% of its filled states, over all its element's atoms, and its marks are the means around their 10% and 90% points. Its count includes its share of the bonds, so a formally empty shell has one too.", "Energies are from the Fermi level, and states are counted down to −12 eV, or −17 for Cr 3d and Se 4p. A shell may have gaps between its marks, so its centre is a mean and needn't be a level. Weight in a distant band can pull a mark far out, and the centre too.", "Densities of states are of both spins, and are converged to about 5%, except beside narrow peaks and in dips. Those at the Fermi level are averaged over about 0.1 eV, so beside a steep edge they take in its tail.", "The rest of the states lies in shells that aren't named, such as most elements' outer s, or in no orbital, as between the atoms. Most metals' empty p shells aren't projected on, so their neighbours' counts and shares take in part of that weight.", "These states are calculated without spin–orbit coupling, which would split Se 4p.", "The remaining notes are on the crystal's structure and ground state.", "Without a U, r²SCAN can turn an insulating sulfide or selenide with moments into a metal, as r²SCAN did GaV₄S₈ in our tests, though most such metals had no gap in HSE06 either.", "r²SCAN can give a metal moments that are too large, or that the real one lacks, and can choose the wrong order."], "caution": "The crystal's structure or ground state is in some doubt; see the notes after the results.", "structure": {"cell": {"a": 7.458, "c": 18.546}, "sites": [["Ag", "6c", 0, 0, 0.3737], ["Ni", "3a", 0, 0, 0], ["Cr", "9d", 0.5, 0, 0.5], ["Se", "6c", 0, 0, 0.2365], ["Se", "18h", 0.1456, 0.8544, 0.0853]], "relaxed_in": "r²SCAN", "starting_structure": "a calculated one, made by putting other elements into a structure from the Materials Project or the Crystallography Open Database and relaxing it with the learned potential PET-OMat"}, "values": {"filled_shells": {"Ag 4d": {"electrons_per_atom": 9.7, "centre_eV": -4.01, "lower_mark_eV": -5.1, "upper_mark_eV": -2.1}, "Ni 3d": {"electrons_per_atom": 8.6, "centre_eV": -2.57, "lower_mark_eV": -4.1, "upper_mark_eV": -1.5}, "Cr 3d": {"electrons_per_atom": 4.7, "centre_eV": -2.08, "lower_mark_eV": -4.8, "upper_mark_eV": -0.9}, "Se 4p": {"electrons_per_atom": 4.6, "centre_eV": -3.04, "lower_mark_eV": -5.3, "upper_mark_eV": -0.8}}, "states_at_the_fermi_level_per_eV_per_atom": 0.32, "mean_states_per_eV_per_atom_in_ranges_from_the_fermi_level": {"−1.5 to 0 eV": 0.73, "−0.3 to 0 eV": 0.38, "0 to 0.3 eV": 0.3, "0 to 1.5 eV": 0.25}, "shares_at_the_fermi_level_percent": {"Se 4p": 72, "Cr 3d": 12, "Ag 4d": 8, "Ni 3d": 4, "the rest": 4}, "states_at_the_fermi_level_per_eV_per_atom_of_its_element": {"Ag 4d": 0.17, "Ni 3d": 0.18, "Cr 3d": 0.18, "Se 4p": 0.4}}, "ground_state": {"method": "r²SCAN", "program": "our DFT code", "energy_above_hull_meV_per_atom": 15, "magnetic_order": "ferromagnetic", "kind_of_order_is_decided_in_this_method": false}, "notes_on_the_results": {"notes": ["Within 1.5 eV of the Fermi level the density of states, per eV and atom and averaged over about 0.1 eV, is highest (1.24) at −1.30 eV. Within 1.5 eV of the Fermi level it is lowest (0.063) at +1.30 eV.", "The remaining notes are on the crystal's structure and ground state.", "The magnetic order is undecided, since the lowest states are too close to rank with confidence."]}, "run_times": {"this_property": ["Our DFT code, r²SCAN single point with density of states (14 atoms, 6×6×6 k-mesh, 11×11×11 k-mesh for the density of states, spin-polarised): 98 s on 16 vCPUs (AMD EPYC)."]}}